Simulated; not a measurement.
{"formula": "PtAuSb", "space_group": "C2/m", "property": "band gap", "method": {"name": "HSE06, without phonons or spin–orbit coupling, but for the values that name the coupling", "program": "dft", "known_error": "In our tests HSE06 closed several narrow gaps, of up to 0.3 eV, and an optical one of 0.75 eV. A zero can also be false where the real crystal has a lower symmetry."}, "values": {"band_gap_eV": 0.0, "band_gap_with_spin_orbit_eV": 0.0}, "structure": {"cell": {"a": 12.039, "b": 3.81, "c": 5.449, "beta": 109.5}, "sites": [["Pt", "4i", 0.1399, 0, 0.1721], ["Au", "4i", 0.4775, 0, 0.2375], ["Sb", "4i", 0.1931, 0, 0.6967]], "relaxed_in": "r²SCAN", "starting_structure": "a calculated one from the Alexandria database"}, "ground_state": {"method": "r²SCAN", "program": "dft", "energy_above_hull_meV_per_atom": 112, "band_gap_eV": 0.0, "band_gap_with_spin_orbit_eV": 0.0, "magnetic_order": "none"}, "notes_on_the_results": {"notes": ["When HSE06 is made self-consistent with spin–orbit coupling, there is still no gap."]}, "run_times": {"this_property": ["HSE06 single point with band energies (6 atoms, 135 k-points, bands at 8 k-points): 59 s on 16 vCPUs (Intel Xeon).", "r²SCAN+SOC single point with band energies (6 atoms, 243 k-points, with a search for the band edges over many further k-points): 13 s on 16 vCPUs (AMD EPYC).", "HSE06+SOC single point with band energies (6 atoms, 135 k-points, bands at 4 k-points): 5.1 min on 16 vCPUs (Intel Xeon).", "Together these used 1.7 vCPU-hours."]}}